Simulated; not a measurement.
{"formula": "BiNiTaO6", "space_group": "P4_2nm", "property": "piezoelectric response", "method": {"name": "r²SCAN+U (U = 2.4 eV on Ni), from the Berry phases and stresses of strained cells, the Born charges and the vibrations at Γ, at 0 K, with those charges from Berry phases, and with the electronic permittivity in HSE06, in its magnetic order and averaged over that order's domains", "program": "dft", "known_error": "In our tests of r²SCAN on three crystals like wurtzite, d₃₃ was 2 to 20% from the measured one, and a soft crystal's coefficients, or those whose electrons' and atoms' parts largely cancel, can be much further off; none of those tests was on a magnet."}, "notes": ["Perturbation theory here doesn't take r²SCAN with spin, so the electronic permittivity, on which k² and g rest in part, is HSE06's. In our tests HSE06's electronic permittivity was 5% below the measured one in MnO, and 7 to 25% below PBEsol+U's in four oxides.", "The coefficients are the independent ones of one structural domain, in Voigt's notation, with x along a and y in the plane of a and b. e is for a held strain, and d for a free crystal. Both change sign in the inverted crystal.", "The values leave out spin–orbit coupling.", "The remaining notes are on the crystal's structure and ground state.", "In our tests on oxides of divalent Mn or Ni, the gap in r²SCAN with a U was mostly too narrow, by up to 1.8 eV.", "r²SCAN+U can choose the wrong magnetic order, or give one to a crystal that really has none."], "structure": {"cell": {"a": 4.785, "c": 9.419}, "sites": [["Bi", "2a", 0, 0, 0], ["Ni", "2a", 0, 0, 0.3305], ["Ta", "2a", 0, 0, 0.6623], ["O", "4c", 0.1908, 0.1908, 0.5063], ["O", "4c", 0.1938, 0.1938, 0.8244], ["O", "4c", 0.2036, 0.2036, 0.1674]], "relaxed_in": "r²SCAN+U (U = 2.4 eV on Ni)", "starting_structure": "a calculated one from the Alexandria database"}, "values": {"largest_longitudinal_e_C_per_m2": 0.83, "largest_longitudinal_d_pC_per_N": 4.6, "largest_shear_d_pC_per_N": 10.3, "size_of_hydrostatic_d_pC_per_N": 3.0, "largest_longitudinal_g_mV_m_per_N": 22.4, "largest_thickness_coupling_k2_percent": 1.3, "largest_shear_thickness_coupling_k2_percent": 3.7, "largest_clamped_film_e31f_C_per_m2": 0.96, "largest_harvesting_figure_GPa": 4.5, "e_C_per_m2": {"e15": -0.76, "e31": -0.64, "e33": -0.02}, "d_pC_per_N": {"d15": -10.3, "d31": -2.3, "d33": 1.6}, "elastic_constants_GPa": {"C11": 220, "C12": 149, "C13": 129, "C33": 361, "C44": 73.7, "C66": 170}}, "ground_state": {"method": "r²SCAN+U", "program": "dft", "energy_above_hull_meV_per_atom": 60, "magnetic_order": "antiferromagnetic"}, "notes_on_the_results": {"notes": ["The longitudinal e is largest in size along any direction 55° from c, at −0.83 C/m². Of that, −0.07 comes from the electrons with the atoms held, and −0.76 from the atoms' shifts.", "A plate's most nearly longitudinal thickness vibration has a coupling k² of up to 1.3%, with the plate's normal along (x, y, z) = (0.86, 0.00, 0.51). Along it, the static permittivity with the cell held is 22.5, and the stiffness against stretching is 252 GPa. A shear thickness vibration's k² is up to 3.7%, with the normal along any direction normal to c. Its motion is along (x, y, z) = (0.00, 0.00, 1.00) if the normal lies along x, with an e of 0.76 C/m² in size and a stiffness at zero field of 73.7 GPa. The static permittivity along that normal is 23.3.", "In a film that its substrate holds in the plane, the transverse coefficient e₃₁,f, which is the charge on its faces for a stretch in the plane, is up to 0.96 C/m² in size, with the film's normal along (x, y, z) = (0.89, 0.00, 0.46). With that normal, e₃₁,f is +0.96 C/m² for a stretch along (x, y, z) = (−0.46, 0.00, 0.89), against +0.11 for one across that. Of the +0.96, +0.10 comes from the electrons with the atoms held, and +0.86 from the atoms' shifts, to which the vibration at 179 cm⁻¹ (40% Ni, 29% O and 28% Ta, by kinetic energy) gives +0.55. The harvesting figure e₃₁,f²/ε is up to 4.5 GPa, with the normal along (x, y, z) = (0.88, 0.00, 0.47), where the film's relative permittivity is 22.9.", "In size, the largest longitudinal d is 4.6 pC/N, along any direction 57° from c. The largest voltage coefficient g of a plate with electrodes on its faces, which is d over the free crystal's permittivity, both along its normal, is 22.4 mV m/N, along any direction 56° from c. The largest shear coefficient of any cut is 10.3 pC/N in size, with the field along any direction normal to c, and the shear in a plane that contains the field. The hydrostatic coefficient, which is the polarisation that an equal pressure on all sides gives, is 3.0 pC/N in size. For a field along the polar axis, in whichever sense gives the larger result, the least of the three principal strain coefficients is −1.6 pC/N.", "For comparison, the crystal was relaxed again and calculated wholly in PBEsol, with a U of 6.2 eV on Ni. Its volume there is 0.2% larger. Its gap on the k-mesh is then 1.20 eV. That gives a largest longitudinal e of 0.83 C/m² and d of 5.0 pC/N. That relaxation, and any run in PBEsol with phonons or Berry phases, count in this record's times, but not in its values."]}, "run_times": {"this_property": ["r²SCAN+U finite-difference Γ-point phonons with their ground state (36 atoms, 32 k-points, spin-polarised): 94 min on 16 vCPUs (Intel Xeon).", "r²SCAN+U single point with Berry-phase polarisation, 64 runs (36 atoms, spin-polarised): from 29 s (54 k-points) to 4.2 min (112 k-points) on 16 vCPUs, summing to 92 min.", "HSE06 single point (36 atoms, 12 k-points, spin-polarised): 3.4 min on 16 vCPUs (Intel Xeon).", "HSE06 DFPT permittivity and Born charges with their ground state (36 atoms, 12 k-points, further k-points of its own for the field's response, spin-polarised): 13 min on 32 vCPUs (AMD EPYC).", "PBEsol+U single point (36 atoms, 24 k-points, spin-polarised): 47 s on 4 vCPUs (AMD EPYC).", "PBEsol+U single point (36 atoms, 90 k-points, spin-polarised): 32 s on 16 vCPUs (AMD EPYC).", "PBEsol+U relaxation (36 atoms, 24 k-points, spin-polarised, 5 steps): 22 s on 16 vCPUs (AMD EPYC).", "PBEsol+U single point with band energies, 3 runs (36 atoms, 90 k-points, spin-polarised): from 39 s (bands at 10 k-points) to 76 s (bands at 74 k-points) on 16 vCPUs (AMD EPYC), summing to 2.6 min.", "PBEsol+U DFPT Γ-point phonons, permittivity and Born charges with their ground state (36 atoms, 60 k-points, further k-points of its own for the field's response, spin-polarised): 13 min on 16 vCPUs (Intel Xeon).", "PBEsol+U single point with Berry-phase polarisation, 9 runs (36 atoms, 112 k-points, spin-polarised): 22 to 97 s each on 16 vCPUs, summing to 8.7 min.", "Together these used 64 vCPU-hours."]}}